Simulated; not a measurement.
{"formula": "TiTaGeC", "space_group": "P6_3mc", "property": "relaxed structure and formation energy", "method": {"name": "r²SCAN", "program": "dft", "known_error": "On alloys and other crystals with few anions or none in our tests, it missed measured formation enthalpies by 0.05 eV per atom and volumes by 1.5% on average. Its competing phases and elements may have used any of our builds. Put on one zero, their energies agreed within 0.13 meV per atom in nine of ten, but about one magnetic run in fifty ended in another state."}, "notes": ["A learned potential took the relaxation's first steps, and DFT finished it. No distortion of lower symmetry was looked for, except any that an order of spins or orbitals brings, so the crystal may be unstable against one.", "The values with spin–orbit coupling rest on a further run, with no atom moved. All the others leave it out.", "The hull is built from a list of measured and predicted phases of these elements, in the same method. Most of those were relaxed by a learned potential and then loosely by DFT, which in a few left the potential's cell as it was.", "In our tests the cohesive energies of 22 transition metals missed by 0.4 eV per atom on average, and a compound carries its elements' errors in proportion.", "The states at the Fermi level are averaged over about 0.1 eV.", "The formation energy is relative to ω-Ti (lower in r²SCAN than its usual form), bcc Ta, diamond Ge and graphite."], "values": {"formation_energy_eV_per_atom": -0.727, "energy_above_hull_meV_per_atom": 2, "cohesive_energy_eV_per_atom": 6.76, "band_gap_eV": 0.0, "states_at_fermi_level_per_eV_per_atom": 0.47, "unenhanced_sommerfeld_coefficient_mJ_per_K2_per_mol_of_atoms": 1.11, "density_g_per_cm3": 9.53, "volume_Å3_per_atom": 13.66, "magnetic_order": "none", "formation_energy_with_spin_orbit_eV_per_atom": -0.727, "band_gap_with_spin_orbit_eV": 0.0, "states_at_fermi_level_with_spin_orbit_per_eV_per_atom": 0.43, "dimensions_of_bonding": 3, "is_polar": true, "nearest_neighbours_Å": {"Ti–C": 2.13, "Ta–C": 2.18, "Ti–Ge": 2.71}, "neighbours": {"Ti": "3 C at 2.13 Å, 3 Ge at 2.71 Å, 3 Ta at 2.98 Å and 6 Ti at 3.12 Å", "Ta": "3 C at 2.18 Å, 3 Ge at 2.76 Å, 3 Ti at 2.98 Å and 6 Ta at 3.12 Å", "Ge": "3 Ti at 2.71 Å, 3 Ta at 2.76 Å and 6 Ge at 3.12 Å [anticuboctahedron]", "C": "3 Ti at 2.13 Å and 3 Ta at 2.18 Å [CTi₃Ta₃ octahedron, angles 87 to 94°]"}, "lowest_mixture_of_other_formulas": [{"formula": "Ti4Ta2Ge3C3", "space_group": "C2/c", "share_of_atoms": 0.5, "formation_energy_eV_per_atom": -0.792, "structure_is_from": "OQMD"}, {"formula": "Ti2Ta4Ge3C3", "space_group": "C2/c", "share_of_atoms": 0.5, "formation_energy_eV_per_atom": -0.665, "structure_is_from": "OQMD"}], "energy_above_that_mixture_meV_per_atom": 2}, "structure": {"cell": {"a": 3.117, "c": 12.985}, "sites": [["Ti", "2b", "1/3", "2/3", 0], ["Ta", "2b", "1/3", "2/3", 0.317], ["Ge", "2b", "1/3", "2/3", 0.6561], ["C", "2a", 0, 0, 0.4123]], "relaxed_in": "r²SCAN", "before_relaxation": {"source": "a calculated one from the Open Quantum Materials Database", "space_group": "P6_3mc", "cell": {"a": 3.129, "c": 13.06}, "sites": [["Ti", "2b", "1/3", "2/3", 0], ["Ta", "2b", "1/3", "2/3", 0.3178], ["Ge", "2b", "1/3", "2/3", 0.656], ["C", "2a", 0, 0, 0.4124]]}}, "notes_on_the_results": {"notes": ["Through its 3 C, Ti shares edges with 3 Ta, and corners with 6 Ti (Ti–C–Ti 94°) and 3 Ta. Through its 3 C, Ta shares edges with 3 Ti, and corners with 3 Ti and 6 Ta (Ta–C–Ta 91°). That count leaves out Ge.", "Another structure of this formula, one from OQMD in space group P-6m2, lies 8 meV per atom above the crystal.", "No lower state came from starting with parallel or opposed spins."]}, "run_times": {"relaxation_and_ground_state": ["The learned potential PET-MAD, first guess at the structure, which DFT may not use (8 atoms): 12 s on 4 vCPUs (AMD EPYC).", "r²SCAN single point, 8 runs (8 atoms): from 7 s (363 k-points, light settings) to 18 s (1,024 k-points) on 4 vCPUs (AMD EPYC), summing to 88 s.", "r²SCAN single point, 3 runs (spin-polarised, light settings): from 14 s (16 atoms, 216 k-points) to 43 s (32 atoms, 108 k-points) on 16 vCPUs (AMD EPYC), summing to 75 s.", "r²SCAN relaxation (8 atoms, 432 k-points, 4 steps): 14 s on 4 vCPUs (AMD EPYC).", "r²SCAN relaxation (8 atoms, 1,024 k-points, 5 steps): 10 s on 16 vCPUs (AMD EPYC).", "r²SCAN single point with band energies (8 atoms, 507 k-points, bands at 164 k-points): 24 s on 4 vCPUs (AMD EPYC).", "r²SCAN single point with density of states (8 atoms, 243 k-points, 1,944-point k-mesh for the density of states): 16 s on 4 vCPUs (AMD EPYC).", "r²SCAN+SOC single point with density of states (8 atoms, 243 k-points, 1,944-point k-mesh for the density of states): 21 s on 16 vCPUs (AMD EPYC).", "Together these used 39 vCPU-minutes."]}}